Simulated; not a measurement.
{"formula": "K2NaCdCl5", "space_group": "Cmc2_1", "property": "Bader charges", "method": {"name": "r²SCAN+rVV10, with Bader's analysis of the density", "program": "our DFT code", "known_error": "In our tests on over 100 crystals, our DFT code's and VASP's mean charges of an element differed by 0.01 e in the median, and by about 0.3 e at most, in perchlorates, where our DFT code's match a calculation with all the electrons."}, "notes": ["Sites are numbered by element in the order of the structure's list, and are given only where an element's atoms differ by 0.05 e or more.", "A Bader charge is not an oxidation state: in a salt it's usually smaller, and in an alloy it also counts how the atoms share the space.", "Our own script averages the atoms' charges, and gives any maximum of the density on a bond between two like atoms of a non-metal or metalloid to those atoms.", "The remaining notes are on the crystal's structure and ground state.", "The gap of a halide in r²SCAN+rVV10 is typically 25 to 35% too narrow, by our tests."], "structure": {"cell": {"a": 4.064, "b": 17.226, "c": 13.645}, "sites": [["K", "4a", 0, 0.0913, 0], ["K", "4a", 0, 0.1378, 0.3717], ["Na", "4a", 0, 0.4628, 0.214], ["Cd", "4a", 0, 0.2207, 0.6445], ["Cl", "4a", 0, 0.074, 0.6033], ["Cl", "4a", 0, 0.267, 0.0119], ["Cl", "4a", 0, 0.3025, 0.2703], ["Cl", "4a", 0, 0.3689, 0.674], ["Cl", "4a", 0, 0.4945, 0.8937]], "relaxed_in": "r²SCAN+rVV10", "starting_structure": "a calculated one from the Alexandria database"}, "values": {"mean_charges_e": {"K": 0.86, "Na": 0.87, "Cd": 1.22, "Cl": -0.76}, "charges_of_unlike_sites_e": {"Cl1": -0.76, "Cl2": -0.72, "Cl3": -0.72, "Cl4": -0.76, "Cl5": -0.84}, "mean_basin_volumes_Å3": {"K": 21.0, "Na": 9.5, "Cd": 16.4, "Cl": 33.8}}, "ground_state": {"method": "r²SCAN+rVV10", "program": "our DFT code", "energy_above_hull_meV_per_atom": 44, "magnetic_order": "none"}, "run_times": {"this_property": ["Our DFT code, r²SCAN+rVV10 single point with Bader charges (18 atoms, 96 k-points): 20 s on 16 vCPUs (Intel Xeon)."]}}